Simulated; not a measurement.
{"layers_of": "CO", "formula": "CO", "series": "Only the coverage changes.", "face": "Al₃Ta(110)", "about": "Part of a network of reactions for the thermal atomic layer deposition of Al3Ta on itself. The slab was cut from the crystal at rev-vdW-DF2's lattice (a = 3.846, c = 8.550 Å), and is 8.1 Å thick, with its lowest 57% of atoms held and Al outermost. In rev-vdW-DF2 it had the lowest surface energy of 23 endings of 9 low-index faces that aren't polar, each in its smallest cell, at chemical potentials midway between those of the film's equilibria with its two neighbouring solids. In rev-vdW-DF2's tests of this slab with Cl, CO and an adatom, a finer k-mesh than the energies' moved an energy of adsorption by up to 0.01 eV (0.7%), a wider cell (where the site was the same) by 0.01 eV (0.6%), and more held layers by 0.04 eV (2.3%), where the percentages are of those energies' mean size.", "method": "Plane-wave PAW DFT in our DFT code. rev-vdW-DF2 made the structures and vibrations, from starts that learned potentials proposed, and r²SCAN+rVV10, optB88-vdW and RPBE are single points on those structures. optB88-vdW is close kin to rev-vdW-DF2, so their agreement shows little. RPBE has no dispersion, so it binds large fragments too weakly, to the slab and to each other. A star marks what is adsorbed. Energies are electronic, with no zero-point energy unless they say so. PET-MAD ran with D3 dispersion. The slab is Al66Ta18, with its lowest 48 atoms held, in a cell of 1.40 nm² by 25 Å, with a dipole correction. Its k-mesh is 2×2 shifted for structures and 3×3 for energies, which are extrapolated from a Gaussian smearing of 0.2 eV. Each energy had a search for lower electronic states. rev-vdW-DF2's also tested for a magnet, and the other methods have spin only where it found one. Each layer is the lowest that was found with every copy whole and touching the slab, and with no atom of the slab over about 1.8 Å from its site. It has to repeat with the cell, so an order that doesn't fit is missed. Copies may not come within bonding distance, of about 1.25 single bonds, except by metal, Si or B atoms, or as bare P. Nothing here tests a layer against breaking up, or against a compound of the film.", "known_errors": ["Against 9 binding energies of H, O and small molecules on Ru, Rh and Ir, derived from measurements, the mean absolute error was 0.33 eV (29% of the mean size) in rev-vdW-DF2, 0.49 (43%) in r²SCAN+rVV10, 0.33 (29%) in optB88-vdW and 0.29 (25%) in RPBE. In rev-vdW-DF2, all of them were too strong. RPBE's error is mostly that of NH₃ and two alkanes, which it binds too weakly or not at all. In rev-vdW-DF2, 7 differences between them of over 0.2 eV (0.61 on average) were 25% off, and 100% had the right sign. So rev-vdW-DF2 missed our pass mark (0.2 eV and 25%, with differences under 50% off and 85% right in sign). Trends between faces are barely tested. No measured case had a halogen, a precursor or a large ligand, or was on Mo or a compound.", "Against the 7 densest layers seen in vacuum on Ru and Rh, the mean absolute error was 0.10 of a layer (17% of the mean size) in rev-vdW-DF2, 0.14 (23%) in r²SCAN+rVV10, 0.10 (17%) in optB88-vdW and 0.08 (14%) in RPBE. Ours end where one more molecule binds by under 30 kT, partly at assumed temperatures, and Cl's and Br's were 56% and 31% too dense in rev-vdW-DF2, though slow sticking may limit the measured ones. Against 2 measured falls of binding with coverage on Ru, the mean absolute error was 0.18 eV (41% of the mean size) in rev-vdW-DF2, 0.15 (34%) in r²SCAN+rVV10, 0.18 (40%) in optB88-vdW and 0.07 (16%) in RPBE. So rev-vdW-DF2 met our pass mark (20% in the layers, and 0.2 eV and 50% in the falls). No measured case was of a large ligand, or on Mo or a compound.", "For 42 random fragments and faces, a search twice as long from another seed differed by 0.010 eV a copy on average over 216 counts (4% of their mean change with coverage), and 0.24 at worst, where no atom of the slab had moved by over 0.8 Å. Where one had, it was 0.037 eV a copy on average over 69 counts (11% of their mean change with coverage), and 0.23 at worst.", "In 54 random cases with no spin in the narrower cells, VASP's r²SCAN+rVV10 gave the changes in a copy's mean energy with coverage within 0.011 eV of this program's on average (2.4% of their mean size), and 0.05 eV at worst."], "search": "At each count the learned potential PET-MAD began 80 to 96 relaxations, of ordered and random arrangements and of changes to the lowest. Another learned potential also ranked the lowest, with short anneals. DFT relaxed up to 4 of each count, and a lower one may exist.", "reaction": "CO(g) → CO*", "how_to_read": "A further copy's energy is the mean for those added since the row before. Structures have z from the clean slab's highest atom. Only the last listed copy vibrates, with everything else still, and it needn't be a typical one.", "clean_face_in_rev-vdW-DF2": {"sides_Å": [[10.88, 0.0], [-2.72, 12.82]], "repeats_of_its_smallest_cell": 6, "work_function_eV": 4.01, "highest_atoms_Å": "Ta 2.72 0.00 -1.26; Ta 8.16 0.00 -1.26; Ta 5.44 4.28 -1.26; Ta 0.00 4.27 -1.26; Ta 2.72 8.55 -1.26; Ta 8.16 8.55 -1.26; Al 5.44 0.00 -1.05; Al 0.00 0.00 -1.05; Al 8.16 4.28 -1.05; Al 2.72 4.27 -1.05; Al 5.44 8.55 -1.05; Al 0.00 8.55 -1.05; Al 6.80 2.14 0.00; Al 1.36 2.14 0.00; Al -1.36 6.41 0.00; Al 4.08 6.41 0.00; Al 6.80 10.69 0.00; Al 1.36 10.69 0.00; Al 4.08 2.14 0.00; Al 9.52 2.14 0.00; Al 6.80 6.41 0.00; Al 1.36 6.41 0.00; Al 4.08 10.69 0.00; Al -1.36 10.69 0.00"}, "layers": [{"copies": 1, "per_nm²": 0.7, "each_further_copy_eV": {"rev-vdW-DF2": -0.96, "r²SCAN+rVV10": -0.94, "optB88-vdW": -0.9, "RPBE": -0.51, "range": "0.45 eV, 54% of their mean size (0.06 eV without RPBE)", "signs": "agree"}, "in_rev-vdW-DF2": {"copies_by_their_bonds": {"C to 1 Ta": 1}, "bonds_to_the_slab_Å": {"C–Ta": "2.08"}, "mean_bader_charge_e": -0.73, "work_function_eV": 4.21, "largest_move_of_a_slab_atom_Å": 0.16, "the_last_copy's_wavenumbers_cm-1": "47 105 393 396 417 1809", "structure_Å": "C -0.01 12.82 0.98; O -0.01 12.82 2.15"}}, {"copies": 3, "per_nm²": 2.2, "each_further_copy_eV": {"rev-vdW-DF2": -0.89, "r²SCAN+rVV10": -0.87, "optB88-vdW": -0.83, "RPBE": -0.43, "range": "0.46 eV, 61% of their mean size (0.06 eV without RPBE)", "signs": "agree"}, "mean_of_all_copies_eV": {"rev-vdW-DF2": -0.91, "r²SCAN+rVV10": -0.89, "optB88-vdW": -0.85, "RPBE": -0.45}, "in_rev-vdW-DF2": {"copies_by_their_bonds": {"C to 1 Ta": 3}, "bonds_to_the_slab_Å": {"C–Ta": "2.07 to 2.08"}, "to_the_nearest_other_copy_Å": "5.21 to 5.22", "mean_bader_charge_e": -0.74, "work_function_eV": 4.6, "largest_move_of_a_slab_atom_Å": 0.15, "the_last_copy's_wavenumbers_cm-1": "51 114 386 394 411 1813", "structure_Å": "C 2.73 8.66 0.92; O 2.73 8.67 2.10; C 0.00 4.22 0.97; O 0.00 4.22 2.15; C 5.47 4.22 0.96; O 5.48 4.21 2.14"}}, {"copies": 6, "per_nm²": 4.3, "each_further_copy_eV": {"rev-vdW-DF2": -0.78, "r²SCAN+rVV10": -0.78, "optB88-vdW": -0.7, "RPBE": -0.28, "range": "0.50 eV, 79% of their mean size (0.08 eV without RPBE)", "signs": "agree"}, "mean_of_all_copies_eV": {"rev-vdW-DF2": -0.85, "r²SCAN+rVV10": -0.83, "optB88-vdW": -0.78, "RPBE": -0.37}, "in_rev-vdW-DF2": {"copies_by_their_bonds": {"C to 1 Ta": 6}, "bonds_to_the_slab_Å": {"C–Ta": "2.06"}, "to_the_nearest_other_copy_Å": "5.05 to 5.06", "mean_bader_charge_e": -0.82, "work_function_eV": 5.21, "largest_move_of_a_slab_atom_Å": 0.07, "the_last_copy's_wavenumbers_cm-1": "62 134 382 392 414 1777", "structure_Å": "C 8.16 8.55 0.86; O 8.15 8.55 2.04; C -0.02 4.27 0.86; O -0.03 4.27 2.04; C 0.01 12.83 0.86; O 0.01 12.83 2.04; C 2.70 8.55 0.86; O 2.69 8.55 2.04; C 5.44 4.28 0.86; O 5.44 4.28 2.04; C 8.15 0.00 0.86; O 8.15 0.00 2.04"}}, {"copies": 9, "per_nm²": 6.5, "each_further_copy_eV": {"rev-vdW-DF2": -0.79, "r²SCAN+rVV10": -0.87, "optB88-vdW": -0.85, "RPBE": -0.35, "range": "0.52 eV, 73% of their mean size (0.08 eV without RPBE)", "signs": "agree"}, "mean_of_all_copies_eV": {"rev-vdW-DF2": -0.83, "r²SCAN+rVV10": -0.85, "optB88-vdW": -0.8, "RPBE": -0.36}, "in_rev-vdW-DF2": {"copies_by_their_bonds": {"C to 1 Ta": 5, "C to 1 Al": 2, "C to 2 Al": 2}, "bonds_to_the_slab_Å": {"C–Al": "2.01 to 2.14", "C–Ta": "2.05 to 2.07"}, "to_the_nearest_other_copy_Å": "2.81 to 3.07", "mean_bader_charge_e": -0.75, "work_function_eV": 5.24, "largest_move_of_a_slab_atom_Å": 0.19, "the_last_copy_is_bonded": "C to 1 Al", "the_last_copy's_wavenumbers_cm-1": "57 104 280 303 324 2037", "structure_Å": "C 1.55 11.16 2.03; O 1.65 11.56 3.10; C 5.14 4.18 0.87; O 5.00 4.16 2.05; C 8.48 8.64 0.87; O 8.64 8.67 2.04; C 2.66 8.59 0.88; O 2.61 8.56 2.06; C 0.16 4.18 0.87; O 0.25 4.18 2.04; C 8.13 0.01 0.86; O 8.13 0.00 2.04; C 8.12 2.80 1.50; O 8.14 3.57 2.41; C 5.45 10.03 1.51; O 5.46 9.28 2.43; C 6.79 6.43 2.10; O 6.79 6.43 3.24"}}, {"copies": 12, "per_nm²": 8.6, "each_further_copy_eV": {"rev-vdW-DF2": -0.74, "r²SCAN+rVV10": -0.79, "optB88-vdW": -0.73, "RPBE": -0.15, "range": "0.64 eV, 106% of their mean size (0.06 eV without RPBE)", "signs": "agree"}, "mean_of_all_copies_eV": {"rev-vdW-DF2": -0.81, "r²SCAN+rVV10": -0.83, "optB88-vdW": -0.78, "RPBE": -0.31}, "in_rev-vdW-DF2": {"copies_by_their_bonds": {"C to 2 Al": 4, "C to 1 Ta": 3, "C to 2 Al and 1 Ta": 2, "C to 1 Al": 2, "C to 1 Al and 1 Ta": 1}, "bonds_to_the_slab_Å": {"C–Al": "2.02 to 2.54", "C–Ta": "2.06 to 2.08"}, "to_the_nearest_other_copy_Å": "2.69 to 2.87", "work_function_eV": 5.46, "largest_move_of_a_slab_atom_Å": 0.19, "the_last_copy_is_bonded": "C to 1 Ta", "the_last_copy's_wavenumbers_cm-1": "103 184 399 407 454 1749", "structure_Å": "C 0.10 10.09 1.52; O 0.06 9.38 2.46; C 5.34 4.18 0.87; O 5.32 4.18 2.06; C 8.26 8.65 0.87; O 8.30 8.65 2.04; C 2.81 8.66 0.90; O 2.83 8.64 2.08; C -0.39 4.27 0.82; O -0.60 4.23 1.99; C 8.35 0.00 0.81; O 8.45 0.06 1.99; C 5.49 1.40 1.51; O 5.49 0.65 2.42; C 1.29 6.39 2.12; O 1.22 6.34 3.26; C 5.49 10.05 1.51; O 5.50 9.34 2.46; C 6.94 6.33 2.12; O 7.02 6.27 3.25; C 2.52 2.85 1.52; O 2.57 3.60 2.43; C 2.62 0.05 0.85; O 2.56 0.05 2.04"}}, {"copies": 15, "per_nm²": 10.8, "each_further_copy_eV": {"rev-vdW-DF2": -0.64, "r²SCAN+rVV10": -0.72, "optB88-vdW": -0.65, "RPBE": -0.02, "range": "0.70 eV, 138% of their mean size (0.08 eV without RPBE)", "signs": "too near zero to tell"}, "mean_of_all_copies_eV": {"rev-vdW-DF2": -0.77, "r²SCAN+rVV10": -0.81, "optB88-vdW": -0.76, "RPBE": -0.25}, "in_rev-vdW-DF2": {"copies_by_their_bonds": {"C to 1 Ta": 6, "C to 2 Al": 6, "C to 1 Al": 3}, "bonds_to_the_slab_Å": {"C–Al": "2.05 to 2.16", "C–Ta": "2.04 to 2.06"}, "to_the_nearest_other_copy_Å": "2.61 to 2.85", "mean_bader_charge_e": -0.74, "work_function_eV": 5.43, "largest_move_of_a_slab_atom_Å": 0.13, "the_last_copy_is_bonded": "C to 1 Ta", "the_last_copy's_wavenumbers_cm-1": "149 198 405 415 449 1764", "structure_Å": "C -0.01 12.92 0.86; O 0.00 12.96 2.05; C 5.44 4.27 0.88; O 5.44 4.27 2.06; C 6.87 2.10 2.16; O 6.91 2.10 3.29; C 2.84 2.86 1.47; O 2.77 3.57 2.41; C 2.59 11.42 1.46; O 2.67 12.15 2.39; C 5.48 12.72 0.86; O 5.50 12.67 2.04; C -1.36 10.69 2.14; O -1.36 10.69 3.28; C 8.04 5.69 1.47; O 8.11 4.98 2.41; C 0.13 7.07 1.50; O 0.06 7.75 2.46; C 4.01 6.45 2.16; O 3.97 6.45 3.29; C 10.75 1.48 1.50; O 10.82 0.80 2.46; C 5.57 9.95 1.46; O 5.49 9.22 2.39; C 0.00 4.28 0.85; O 0.00 4.28 2.03; C 2.68 8.66 0.86; O 2.66 8.71 2.04; C 8.17 8.45 0.86; O 8.16 8.42 2.05"}}, {"copies": 18, "per_nm²": 12.9, "each_further_copy_eV": {"rev-vdW-DF2": -0.17, "r²SCAN+rVV10": -0.3, "optB88-vdW": -0.23, "RPBE": 0.35, "range": "0.65 eV, 248% of their mean size (0.13 eV without RPBE)", "signs": "differ, but only by RPBE's"}, "mean_of_all_copies_eV": {"rev-vdW-DF2": -0.67, "r²SCAN+rVV10": -0.72, "optB88-vdW": -0.67, "RPBE": -0.15}, "in_rev-vdW-DF2": {"copies_by_their_bonds": {"C to 1 Al": 12, "C to 2 Al and 1 Ta": 6}, "bonds_to_the_slab_Å": {"C–Al": "2.00 to 2.49", "C–Ta": "2.03"}, "to_the_nearest_other_copy_Å": "2.63", "mean_bader_charge_e": -0.6, "work_function_eV": 5.2, "largest_move_of_a_slab_atom_Å": 0.14, "the_last_copy_is_bonded": "C to 1 Al", "the_last_copy's_wavenumbers_cm-1": "109 140 284 318 337 1980", "structure_Å": "C -0.52 4.27 0.84; O -0.81 4.27 2.01; C 7.09 5.93 1.99; O 7.18 5.68 3.11; C 7.09 2.62 1.99; O 7.18 2.87 3.10; C -0.52 12.82 0.84; O -0.80 12.82 2.01; C 1.65 5.93 1.99; O 1.74 5.68 3.11; C 1.65 2.62 1.99; O 1.74 2.87 3.11; C 4.37 10.21 1.99; O 4.46 9.95 3.11; C 7.64 0.00 0.84; O 7.35 0.00 2.01; C 4.37 1.66 1.99; O 4.46 1.41 3.11; C 7.64 8.55 0.84; O 7.35 8.55 2.01; C 9.81 1.66 1.99; O 9.90 1.41 3.11; C 1.65 11.17 1.99; O 1.74 11.42 3.11; C 4.93 4.27 0.84; O 4.64 4.27 2.01; C 4.37 6.89 1.99; O 4.46 7.14 3.10; C -1.07 10.21 1.99; O -0.98 9.96 3.11; C -1.07 6.89 1.99; O -0.98 7.15 3.11; C 2.20 8.55 0.84; O 1.92 8.55 2.01; C 7.09 11.17 1.99; O 7.18 11.42 3.11"}}, {"copies": 19, "per_nm²": 13.6, "each_further_copy_eV": {"rev-vdW-DF2": 0.38, "r²SCAN+rVV10": 0.39, "optB88-vdW": 0.28, "RPBE": 1.54, "range": "1.26 eV, 195% of their mean size (0.11 eV without RPBE)", "signs": "agree"}, "mean_of_all_copies_eV": {"rev-vdW-DF2": -0.62, "r²SCAN+rVV10": -0.66, "optB88-vdW": -0.62, "RPBE": -0.06}, "in_rev-vdW-DF2": {"copies_by_their_bonds": {"C to 1 Al": 11, "C to 1 Al and 1 Ta": 3, "C to 2 Al and 1 Ta": 3, "C to 3 Al and 1 Ta; O to 2 Al": 1, "C to 4 Al and 1 Ta; O to 2 Al": 1}, "bonds_to_the_slab_Å": {"C–Al": "1.93 to 2.48", "C–Ta": "2.00 to 2.44", "O–Al": "1.84 to 2.02"}, "to_the_nearest_other_copy_Å": "2.44 to 2.72", "mean_bader_charge_e": -0.82, "work_function_eV": 5.01, "largest_move_of_a_slab_atom_Å": 0.68, "the_last_copy_is_bonded": "C to 2 Al and 1 Ta", "the_last_copy's_wavenumbers_cm-1": "158 217 422 445 478 1655", "structure_Å": "C 7.59 8.47 0.89; O 7.29 8.47 2.05; C 1.58 6.09 2.02; O 1.61 5.89 3.15; C 7.03 5.84 2.21; O 7.11 5.37 3.25; C -0.91 10.12 1.95; O -0.66 9.94 3.06; C 2.22 8.71 0.88; O 1.91 8.78 2.04; C 7.11 4.08 0.17; O 7.72 3.02 0.91; C 1.53 2.69 1.92; O 1.63 3.02 3.02; C 7.15 11.09 2.02; O 7.31 11.28 3.13; C 9.73 1.73 2.21; O 10.00 1.48 3.29; C 4.28 6.89 2.04; O 4.39 7.19 3.14; C 6.27 1.93 2.61; O 6.55 2.22 3.67; C -0.94 12.78 0.82; O -1.30 12.79 1.97; C 4.32 10.31 2.23; O 4.54 10.00 3.31; C 4.56 4.10 1.14; O 4.34 4.20 2.31; C 1.94 13.02 0.27; O 2.35 11.75 0.98; C 3.90 1.38 2.53; O 3.73 0.64 3.40; C 7.87 0.00 0.84; O 7.70 -0.02 2.06; C -1.16 6.82 2.04; O -1.11 7.11 3.15; C -0.54 4.29 0.79; O -0.81 4.31 1.97"}}], "denser_layers": "With 21 copies DFT's relaxations left no such layer: one of the slab's atoms left its site (3 starts); two copies came within bonding distance (2 starts); a copy broke up (1 start). So the last row is where the search ended, and a real layer may saturate before or after it.", "lower_structures": ["In rev-vdW-DF2, with 19 in the cell, a start in which a copy rose out of contact with the slab ended 0.44 eV a cell lower, so that layer is at best metastable."], "whether_the_methods_agree_on_further_copies": {"margin_eV": 0.05, "on_each_member's_sign": {"agree": 6, "disagree": 1, "too_close_to_tell": 1}, "on_each_pair's_order": {"agree": 23, "disagree": 0, "too_close_to_tell": 5}}, "run_times": ["a search for a fragment's layers with the learned potential PET-MAD (144 atoms): 5,268 s on 16 vCPUs (AMD EPYC).", "anneals by molecular dynamics, and relaxations with a learned potential, and not DFT, 10 runs (86 to 132 atoms): 33 to 94 s each on one shared H100.", "relaxations with a learned potential, and not DFT, 10 runs (86 to 132 atoms): 1 to 12 s each on one shared H100.", "rev-vdW-DF2 relaxation of a slab in our DFT code, 45 runs (84 to 132 atoms): 35 to 1,590 s each on 16 vCPUs (AMD EPYC).", "rev-vdW-DF2 single point on a slab in our DFT code, with a search for lower electronic states, 10 runs (84 to 122 atoms): 18 to 424 s each on 16 vCPUs (AMD EPYC, Intel Xeon).", "r²SCAN+rVV10 single point on a slab in our DFT code, with a search for lower electronic states, 9 runs (84 to 122 atoms): 126 to 228 s each on 16 vCPUs (AMD EPYC).", "optB88-vdW single point on a slab in our DFT code, with a search for lower electronic states, 9 runs (84 to 122 atoms): 29 to 84 s each on 16 vCPUs (AMD EPYC).", "RPBE single point on a slab in our DFT code, with a search for lower electronic states, 9 runs (84 to 122 atoms): 28 to 69 s each on 16 vCPUs (AMD EPYC).", "rev-vdW-DF2 force constants of an adsorbate by finite differences in our DFT code, 8 runs (86 to 122 atoms): 209 to 318 s each on 16 vCPUs (AMD EPYC)."]}